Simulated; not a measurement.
{"formula": "Sc2Co3", "space_group": "Immm", "property": "plasma frequency and Fermi velocity", "method": {"name": "r²SCAN", "program": "The DFT code and BoltzTraP2 26.3.1", "known_error": "In our tests on 28 metals, its plasma frequencies missed the measured ones by 13% in the median and were mostly too high, most of all in the magnets Fe and FeSn, at 1.7 and 2.6 times the measured."}, "notes": ["BoltzTraP2 interpolated the bands from 3934 irreducible k-points. The sums over the Fermi surface are at 300 K, without spin–orbit coupling. The plasma frequency is Drude's, unscreened. All electrons are taken to have one mean free path λ, which isn't calculated. Correlations that make electrons heavier are left out.", "These are the figures of the magnetic order that is given, and can change much with that order.", "The remaining notes are on the crystal's structure and ground state.", "r²SCAN puts the magnetic metals Cr, Fe and Co too low in energy beside many of their compounds, so one that has been made can seem unstable, most of all where that element is among its competing phases.", "r²SCAN can give a metal moments that are too large, or that the real one lacks, and can choose the wrong order."], "caution": "The crystal's structure or ground state is in some doubt; see the notes after the results.", "values": {"plasma_frequency_eV": 3.04, "rms_fermi_velocity_1e5_m_per_s": 3.01, "resistivity_times_mean_free_path_1e-16_ohm_m2": 18.0, "lowest_plasma_frequency_eV": 1.9, "highest_plasma_frequency_eV": 3.52, "resistivity_times_mean_free_path_along_best_axis_1e-16_ohm_m2": 13.0, "resistivity_times_mean_free_path_along_worst_axis_1e-16_ohm_m2": 43.1}, "structure": {"cell": {"a": 4.042, "b": 4.742, "c": 8.005}, "sites": [["Sc", "4i", 0, 0, 0.3046], ["Co", "2b", 0, 0.5, 0.5], ["Co", "4g", 0, 0.2595, 0]], "relaxed_in": "r²SCAN", "starting_structure": "a calculated one from the Alexandria database"}, "ground_state": {"method": "r²SCAN", "program": "dft", "energy_above_hull_meV_per_atom": 66, "magnetic_order": "antiferromagnetic", "kind_of_order_is_decided_in_this_method": false}, "notes_on_the_results": {"notes": ["The plasma frequency is 3.52 eV along a, 3.42 along b and 1.90 along c, with a root mean square of 3.04. On their own k-mesh, these sums have 0.60 states per eV and atom at the Fermi level.", "The resistivity times λ is 13.0 × 10⁻¹⁶ Ω m² along a, 15.0 along b and 43.1 along c, with a harmonic mean of 18.0.", "The remaining notes are on the crystal's structure and ground state.", "The magnetic order is undecided, since the lowest states are too close to rank with confidence.", "Against the structure on which the magnetic orders were first compared, the lowest one's relaxation strains the crystal by up to 3.6%."]}, "run_times": {"this_property": ["r²SCAN single point with band energies, 18 runs (10 atoms, 540 k-points, spin-polarised): from 13 s (bands at 292 k-points) to 54 s (bands at 320 k-points) on 16 vCPUs, summing to 9.5 min.", "BoltzTraP2, band interpolation and Boltzmann transport, 4 runs (10 atoms, 16 bands): from 5 s (92 irreducible k-points) to 14 s (1,512 irreducible k-points) on 4 vCPUs, summing to 32 s.", "BoltzTraP2, band interpolation and Boltzmann transport (10 atoms, 16 bands, 3,934 irreducible k-points): 76 s on 32 vCPUs (AMD EPYC).", "Together these used 3.2 vCPU-hours."]}}